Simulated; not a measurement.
{"series": "Guests put into the same voids of amorphous W₂C, in which only the guest changes", "guest": "Si", "host": "amorphous W₂C", "what": "One extra Si atom, put in turn into each cell's roomiest void and the roomiest that lies 4.5 Å or more from that, and the lowest way that was found out of the place in which it comes to rest. That can be the site of a host atom, which it has pushed away. These are single hops, often uphill or with neighbours moving too, and not a path across the film.", "method": "Plane-wave PAW DFT in our DFT code, in neutral cells at the host's own lattice, with a Gaussian smearing of 0.1 eV and no vibrational terms. r²SCAN relaxed the atoms to about 0.025 eV/Å, and ran climbing-image elastic bands to 0.06, at the one k-point (¼, ¼, ¼) and without the program's default test that a top has only one unstable direction. Its energies are single points with a search for lower electronic states, on a shifted 2×2×2 mesh, with a smooth cutoff centred on 510 eV, and are extrapolated to no smearing. PBEsol and RPBE have the same structures, scaled to the host's volume in that functional, with no relaxation or search of their own, so a very low barrier can come out negative. They start from r²SCAN's state, or for a foreign guest from V to Ni afresh, with a moment on it.", "search": "The learned potential PET-MAD-S 1.6 let the guest fall, up to six times, to any lower state that it found within 2 Å or behind a barrier under 0.3 eV. It then pulled it in up to 16 directions until it rested in a well 2 Å or more away, and relaxed up to six of those paths. r²SCAN ran up to four of the lowest. From r²SCAN's start, another learned potential then made bands to up to 32 points around the guest, and r²SCAN ran up to three of the lowest. Where r²SCAN met a lower start, both searches proposed again from there, for up to six rounds in all. r²SCAN's lowest band from the last start that moves the guest 1.8 Å or more is given, with any that ends in a well preferred.", "definitions": "The solution energy is the cell's with the guest, less the host's and that of an atom of the guest's element. Where the host relaxed to a lower state once the guest was taken out, that state is the reference (host_settled_by_eV). The barrier is the path's top over its start, and the top over the element is the sum of those two. Any settling of the glass along the path counts in its top and end. Where the guest's resting place includes the chief moves of a still lower state, which the same cell reached once a guest was taken out in another run, that one is the reference (host_settled_in_another_run_by_eV). An element's reference is its crystal, relaxed in each functional: diamond-type Si. A rate is (kT/h) exp(−barrier/kT), with that prefactor assumed, for a guest that is already at the start. It ignores the hop back, and so is no rate of diffusion. Neighbours lie within 0.45 Å of the sum of the two covalent radii. Charges and volumes are Bader's, and are null where the program warned of unstable basins at or beside the guest, and for Be, whose charges proved erratic. Moments are Hirshfeld's, and in a host that is otherwise no magnet a small one on the cell alone may be an artefact. atoms_near lists those within 3.6 Å of the guest, by their x, y and z from it in Å. band is at the one k-point, and gives each image's distance of the guest from its start in Å, and its energy in eV. Of the other bands, an unfinished one was usually stopped as too high, so its top is no saddle, and one to no well ends under 0.05 eV below its top. band's_warnings are the program's own codes. estimated_change_at_a_relaxed_volume_eV comes from the pressures and the bulk modulus, and isn't included in any value.", "lab_check": "This missed its check. It rests on three loose measurements of Cu's activation energy, with a mark of 25% on average. The last probably includes the energy of solution, and our mean top over the element is 58% under it. We found no value that we could use for amorphous Ta–N, Ta–Si–N, Ti–Si–N, W–N or a carbide. In 32 scored cases in metallic glasses the same barrier was on average 53% off, and too low in all. So these single hops' barriers and rates shouldn't be taken for those of long-range diffusion. No solution energy was checked.", "known_errors": "Sites differ, so in nitrides and carbides a case's mean solution energy has a standard error of about 0.24 eV (34% of its typical size), and its mean barrier one of 0.23 eV (18%). In other hosts those are 0.16 eV (26%) and 0.18 eV (16%). A missed path leaves a barrier too high, and a missed site leaves a solution energy too high and usually its barrier too low. A settling of the glass that no run exposed counts as binding, and leaves a solution energy too low. The later rounds of the search lowered the first round's top by over 0.1 eV in 161 of 791 voids. In 5% of hops the motion across the top is chiefly the host's, so the barrier of the guest's own step may differ. In 15 cases, a search twice as hard from another seed moved 90 solution energies by a mean of 0.24 eV (31% of their mean size): 22 down and 14 up by over 0.1 eV, and at worst by 2.0. It moved 88 barriers by a mean of 0.29 eV (22% of their mean size): 22 down and 24 up by over 0.1 eV, and at worst by 2.5. It moved those 15 cases' mean barriers by a mean of 0.16 eV (12% of their mean size). Going from the one k-point to the mesh moved 1309 barriers of voids and vacancies by a mean of 0.05 eV (5% of their mean size), and a 3×3×3 mesh then moved 16 voids' barriers by a mean of 0.02 eV (1% of their mean size). VASP's r²SCAN, on the same structures, differed from 23 barriers by a mean of 0.005 eV (0.5% of their mean size). The test of a top's order left 13 voids' barriers unchanged, 12 of them in metallic glasses. Three more, in trial cells of nitrides, gave no comparison, as the repeat found a lower start. No larger cell was tried.", "the_host": {"cells": "3 periodic cells with no surface, chosen from four or five for a low energy and no strong Bragg peak, though so small a cell can be partly ordered or demixed. Learned potentials quenched them from the melt (NEP89, under 1 GPa, at about 200 and 800 K/ps). The learned PET-MAD-S 1.6 annealed each briefly and kept whichever of 510 or more local disturbances, swaps of unlike atoms among them, lowered it, and r²SCAN relaxed it to about zero stress. Such a glass can still settle further, and a deposited film can be more porous, less pure or crystalline.", "atoms_in_a_cell": {"C": 36, "W": 72}, "in_r²SCAN_without_spin": {"density_g_cm3": 16.52, "one_cell's_rough_bulk_modulus_GPa": 310, "states_at_the_Fermi_level_per_eV_and_atom": 0.44, "mean_Bader_charges_e": {"C": -1.6, "W": 0.8}}}, "over_the_voids": {"solution_energy_eV": {"count": 6, "mean": {"r²SCAN": 0.46, "PBEsol": 0.06, "RPBE": 0.44}, "r²SCAN's_range": [-0.44, 1.16], "r²SCAN's_standard_error": 0.24, "methods'_agreement_beyond_0.05_eV": {"on_each_member's_sign": {"agree": 4, "disagree": 2}, "on_each_pair's_order": {"agree": 15, "disagree": 0}}}, "barrier_eV": {"count": 6, "mean": {"r²SCAN": 1.83, "PBEsol": 1.99, "RPBE": 1.7}, "r²SCAN's_range": [1.4, 2.21], "r²SCAN's_standard_error": 0.11, "methods'_agreement_beyond_0.05_eV": {"on_each_member's_sign": {"agree": 6, "disagree": 0}, "on_each_pair's_order": {"agree": 13, "disagree": 0, "too_close_to_tell": 2}}}, "top_over_the_element_eV": {"count": 6, "mean": {"r²SCAN": 2.29, "PBEsol": 2.04, "RPBE": 2.15}, "r²SCAN's_range": [1.77, 2.88], "r²SCAN's_standard_error": 0.17, "methods'_agreement_beyond_0.05_eV": {"on_each_member's_sign": {"agree": 6, "disagree": 0}, "on_each_pair's_order": {"agree": 11, "disagree": 3, "too_close_to_tell": 1}}}}, "voids": [{"cell": 1, "solution_energy_eV": {"r²SCAN": 1.16, "PBEsol": 0.78, "RPBE": 1.1}, "barrier_eV": {"r²SCAN": 1.72, "PBEsol": 1.85, "RPBE": 1.51}, "top_over_the_element_eV": {"r²SCAN": 2.88, "PBEsol": 2.63, "RPBE": 2.61}, "end_over_start_eV": {"r²SCAN": 1.16, "PBEsol": 1.34, "RPBE": 1.03}, "log10_of_the_hop's_rate_per_s": {"100 °C": {"r²SCAN": -10.3, "PBEsol": -12.1, "RPBE": -7.5, "spread": 4.6}, "400 °C": {"r²SCAN": 0.3, "PBEsol": -0.7, "RPBE": 1.8, "spread": 2.5}}, "host_settled_in_another_run_by_eV": {"r²SCAN": 0.73}, "in_r²SCAN": {"start's_distance_from_the_void_Å": 0.9, "at_the_start": {"neighbours": {"W": {"count": 9, "shortest_Å": 2.37, "mean_Å": 2.63}}, "charge_e": -0.31, "volume_Å³": 12.6, "moment_μB": 0.0, "atoms_near": "W -1.12 0.37 -2.06; W 1.81 1.02 1.19; W 0.50 -1.60 1.77; W 0.23 -2.31 -1.07; W 2.04 -0.25 -1.59; C 0.48 2.58 0.52; W -1.76 2.00 0.29; W -2.39 -1.30 0.36; C 1.90 -2.06 0.04; C -2.78 0.41 -0.71; W -1.49 0.06 2.54; W 0.72 2.42 -1.53; C 0.65 0.42 2.86; C -1.49 -2.19 2.30; W -0.11 2.52 2.49; C -1.68 -3.04 -0.71"}, "host_atoms_displaced_over_1_Å_at_the_start": {"C": 2}, "rise_in_the_cell's_pressure_on_insertion_GPa": 1.8, "estimated_change_at_a_relaxed_volume_eV": {"solution_energy": -0.05, "barrier": -0.18}, "at_the_top": {"neighbours": {"W": {"count": 6, "shortest_Å": 2.29, "mean_Å": 2.61}}, "charge_e": 0.23, "volume_Å³": 13.0, "moment_μB": 0.0, "atoms_near": "W -0.90 -1.93 0.84; W 0.82 0.45 -2.12; W -0.21 2.31 0.52; C -2.39 -0.46 -0.13; W 0.00 0.11 2.59; W -2.06 -0.14 -2.10; C 2.94 -0.90 0.28; W 1.86 -2.36 -0.79; W 1.95 -1.62 1.93; C -0.07 -3.20 -0.65; C -1.73 2.70 -0.71; C 2.03 2.59 0.64; C -0.68 2.11 2.55; C -0.82 1.26 -3.08; C -0.01 -2.21 2.65; W -3.13 1.49 0.21; W 3.15 0.95 1.14"}, "moving_most_across_the_top": "the guest", "at_the_end": {"neighbours": {"C": {"count": 1, "shortest_Å": 1.89, "mean_Å": 1.89}, "W": {"count": 6, "shortest_Å": 2.3, "mean_Å": 2.52}}, "charge_e": 0.76, "volume_Å³": 11.0, "moment_μB": 0.0}, "jump_Å": 2.34, "neighbours_left_behind": 5, "other_atoms_that_moved_over_1_Å": ["C 1.6", "C 1.4"], "band": [[0.0, 0.0], [0.1, 0.51], [0.3, 0.18], [0.3, 0.41], [0.2, 0.65], [0.3, 0.89], [0.5, 0.91], [0.8, 1.17], [1.6, 1.62], [2.0, 1.31], [2.3, 1.08]], "other_bands'_tops_eV": ["1.98", "1.83 (unfinished)", "2.29 (unfinished)", "2.51 (unfinished)", "3.05 (unfinished)"], "moved_with_spin": false, "rise_in_the_cell's_pressure_from_start_to_top_GPa": 2.16}}, {"cell": 1, "doubts": ["Some of these results are doubtful; see the notes after them."], "solution_energy_eV": {"r²SCAN": 1.0, "PBEsol": 0.54, "RPBE": 0.99}, "barrier_eV": {"r²SCAN": 1.4, "PBEsol": 1.12, "RPBE": 1.24}, "top_over_the_element_eV": {"r²SCAN": 2.4, "PBEsol": 1.67, "RPBE": 2.23}, "end_over_start_eV": {"r²SCAN": 0.5, "PBEsol": 0.49, "RPBE": 0.44}, "log10_of_the_hop's_rate_per_s": {"100 °C": {"r²SCAN": -6.0, "PBEsol": -2.3, "RPBE": -3.8, "spread": 3.7}, "400 °C": {"r²SCAN": 2.7, "PBEsol": 4.8, "RPBE": 3.9, "spread": 2.1}}, "host_settled_by_eV": {"r²SCAN": 0.6}, "in_r²SCAN": {"start's_distance_from_the_void_Å": 0.7, "at_the_start": {"neighbours": {"C": {"count": 2, "shortest_Å": 1.89, "mean_Å": 1.93}, "W": {"count": 7, "shortest_Å": 2.49, "mean_Å": 2.61}}, "charge_e": 1.02, "volume_Å³": 9.3, "moment_μB": 0.0, "atoms_near": "C -0.37 -1.16 1.45; C 1.24 1.49 -0.24; W 0.62 -2.41 0.10; W 0.05 1.50 -2.05; W -1.12 0.57 2.29; W -2.34 0.68 -0.97; W 2.57 0.06 0.58; W -0.62 2.53 0.56; W -0.74 -1.58 -2.07; C -2.55 1.51 0.90; C 0.52 -0.27 -3.11; C 2.67 -1.93 -0.12; W 2.23 -1.18 -2.17; W 1.49 1.21 2.79; W -2.09 -2.31 1.54"}, "host_atoms_displaced_over_1_Å_at_the_start": {"C": 2, "W": 1}, "rise_in_the_cell's_pressure_on_insertion_GPa": 1.12, "estimated_change_at_a_relaxed_volume_eV": {"solution_energy": -0.01, "barrier": 0.01}, "at_the_top": {"neighbours": {"C": {"count": 2, "shortest_Å": 2.04, "mean_Å": 2.06}, "W": {"count": 9, "shortest_Å": 2.57, "mean_Å": 2.76}}, "charge_e": 0.67, "volume_Å³": 11.0, "moment_μB": 0.0, "atoms_near": "C 1.35 -0.70 1.36; C -0.88 1.67 0.86; W -1.54 0.98 -1.80; W 0.66 -1.32 -2.11; W -0.51 -2.00 1.64; W 0.60 0.92 2.41; W -2.16 -1.43 -1.02; W -2.38 0.31 1.46; W 1.52 1.61 -1.82; W 2.02 -2.10 0.07; W 0.86 2.84 0.58; C 2.64 1.96 -0.02; C -1.21 -0.76 -3.02; C -1.92 -2.96 0.37; W 3.47 0.31 0.86"}, "moving_most_across_the_top": "W, 2.6 Å from the guest", "at_the_end": {"neighbours": {"C": {"count": 1, "shortest_Å": 1.93, "mean_Å": 1.93}, "W": {"count": 8, "shortest_Å": 2.54, "mean_Å": 2.77}}, "charge_e": 0.37, "volume_Å³": 12.8, "moment_μB": 0.0}, "jump_Å": 2.35, "neighbours_left_behind": 5, "other_atoms_that_moved_over_1_Å": ["W 2.4"], "band": [[0.0, 0.0], [0.2, 0.15], [0.9, 0.75], [1.5, 0.69], [1.5, 0.63], [1.5, 0.81], [1.6, 1.42], [1.7, 1.28], [2.0, 1.22], [2.3, 0.63], [2.4, 0.54]], "other_bands'_tops_eV": ["1.85 (unfinished)", "2.04 (unfinished)", "3.03 (unfinished)", "3.10 (unfinished)"], "moved_with_spin": false, "rise_in_the_cell's_pressure_from_start_to_top_GPa": -0.49}, "notes_on_the_results": {"doubts": ["The host settled by 0.6 eV around this guest, so its cell is no longer quite the one that other guests met."]}}, {"cell": 2, "doubts": ["Some of these results are doubtful; see the notes after them."], "solution_energy_eV": {"r²SCAN": 0.28, "PBEsol": -0.08, "RPBE": 0.28}, "barrier_eV": {"r²SCAN": 1.73, "PBEsol": 1.91, "RPBE": 1.68}, "top_over_the_element_eV": {"r²SCAN": 2.01, "PBEsol": 1.84, "RPBE": 1.96}, "end_over_start_eV": {"r²SCAN": 1.31, "PBEsol": 1.45, "RPBE": 1.24}, "log10_of_the_hop's_rate_per_s": {"100 °C": {"r²SCAN": -10.5, "PBEsol": -13.0, "RPBE": -9.8, "spread": 3.2}, "400 °C": {"r²SCAN": 0.2, "PBEsol": -1.2, "RPBE": 0.6, "spread": 1.8}}, "in_r²SCAN": {"start's_distance_from_the_void_Å": 1.1, "at_the_start": {"neighbours": {"C": {"count": 1, "shortest_Å": 2.0, "mean_Å": 2.0}, "W": {"count": 7, "shortest_Å": 2.5, "mean_Å": 2.67}}, "charge_e": 0.42, "volume_Å³": 11.6, "moment_μB": 0.0, "atoms_near": "C -0.24 0.31 -1.96; C -0.84 -1.41 1.74; W -1.18 -1.77 -1.30; W 1.73 1.18 -1.36; W -0.61 0.59 2.37; W 1.78 -1.80 -0.41; W -0.29 2.65 0.21; W -2.61 -0.65 0.82; C 2.34 -1.10 1.52; C -2.24 2.12 -0.47; W 1.88 2.05 1.42; W -2.54 0.83 -1.99; W 0.83 -1.15 -3.08; W 0.95 -2.36 2.25; C 0.59 -2.91 -1.76; C 0.52 3.07 -1.75"}, "host_atoms_displaced_over_1_Å_at_the_start": {"C": 1, "W": 1}, "rise_in_the_cell's_pressure_on_insertion_GPa": 1.96, "estimated_change_at_a_relaxed_volume_eV": {"solution_energy": -0.05, "barrier": -0.11}, "at_the_top": {"neighbours": {"C": {"count": 1, "shortest_Å": 1.95, "mean_Å": 1.95}, "W": {"count": 8, "shortest_Å": 2.31, "mean_Å": 2.57}}, "charge_e": 0.3, "volume_Å³": 10.4, "moment_μB": 0.0, "atoms_near": "C 0.11 0.45 -1.89; W -1.17 -1.34 -1.48; W 1.46 1.72 -0.61; W 0.42 1.09 2.11; W 0.03 -1.93 1.49; W -2.14 -0.09 1.25; W 2.30 -0.77 0.50; C -1.37 1.93 1.41; W -1.85 1.46 -1.90; W 1.98 -0.51 -2.33; C 1.75 2.40 1.33"}, "moving_most_across_the_top": "C, 4.4 Å from the guest", "at_the_end": {"neighbours": {"C": {"count": 1, "shortest_Å": 1.97, "mean_Å": 1.97}, "W": {"count": 8, "shortest_Å": 2.32, "mean_Å": 2.53}}, "charge_e": 0.16, "volume_Å³": 10.4, "moment_μB": 0.0}, "jump_Å": 3.31, "neighbours_left_behind": 6, "other_atoms_that_moved_over_1_Å": ["W 1.5"], "band": [[0.0, 0.0], [0.3, 0.33], [0.5, 0.07], [0.8, 0.18], [1.3, 0.51], [2.1, 0.55], [2.6, 1.05], [3.3, 1.28], [3.3], [3.3, 1.37], [3.3, 1.14]], "other_bands'_tops_eV": ["2.99", "2.37 (unfinished)", "2.51 (unfinished)", "3.22 (unfinished)"], "moved_with_spin": false, "rise_in_the_cell's_pressure_from_start_to_top_GPa": 1.46}, "notes_on_the_results": {"doubts": ["The motion across the top is chiefly that of other atoms, so the barrier of the hopping atom's own step may differ."]}}, {"cell": 2, "solution_energy_eV": {"r²SCAN": -0.44, "PBEsol": -0.76, "RPBE": -0.39}, "barrier_eV": {"r²SCAN": 2.21, "PBEsol": 2.5, "RPBE": 2.03}, "top_over_the_element_eV": {"r²SCAN": 1.77, "PBEsol": 1.74, "RPBE": 1.64}, "end_over_start_eV": {"r²SCAN": 1.51, "PBEsol": 1.76, "RPBE": 1.28}, "log10_of_the_hop's_rate_per_s": {"100 °C": {"r²SCAN": -17.0, "PBEsol": -20.8, "RPBE": -14.5, "spread": 6.3}, "400 °C": {"r²SCAN": -3.4, "PBEsol": -5.5, "RPBE": -2.1, "spread": 3.4}}, "in_r²SCAN": {"start's_distance_from_the_void_Å": 0.7, "at_the_start": {"neighbours": {"C": {"count": 1, "shortest_Å": 2.05, "mean_Å": 2.05}, "W": {"count": 8, "shortest_Å": 2.47, "mean_Å": 2.66}}, "charge_e": 0.28, "volume_Å³": 11.6, "moment_μB": 0.0, "atoms_near": "C 0.28 -1.77 1.00; C 1.04 1.79 -1.20; W -1.50 0.99 1.69; W 0.14 -2.15 -1.32; W 1.25 1.93 1.16; W 2.14 -0.83 1.28; W 0.02 0.45 -2.61; W -1.38 2.10 -0.92; W -1.82 -1.86 0.66; W 2.60 0.02 -1.68; C 3.00 0.85 0.42; C -0.80 2.87 1.07; C -2.12 0.54 -2.31; C -3.10 -0.39 1.30; W 0.72 0.32 3.49"}, "host_atoms_displaced_over_1_Å_at_the_start": {"C": 2}, "rise_in_the_cell's_pressure_on_insertion_GPa": 1.69, "estimated_change_at_a_relaxed_volume_eV": {"solution_energy": -0.04, "barrier": -0.19}, "at_the_top": {"neighbours": {"C": {"count": 1, "shortest_Å": 1.99, "mean_Å": 1.99}, "W": {"count": 8, "shortest_Å": 2.4, "mean_Å": 2.64}}, "charge_e": 0.36, "volume_Å³": 11.5, "moment_μB": 0.0}, "moving_most_across_the_top": "the guest", "at_the_end": {"neighbours": {"C": {"count": 1, "shortest_Å": 2.17, "mean_Å": 2.17}, "W": {"count": 8, "shortest_Å": 2.38, "mean_Å": 2.68}}, "charge_e": 0.19, "volume_Å³": 12.6, "moment_μB": 0.0}, "jump_Å": 3.4, "neighbours_left_behind": 7, "other_atoms_that_moved_over_1_Å": ["C 2.2", "W 1.6", "C 1.0"], "band": [[0.0, 0.0], [0.2, 0.97], [0.3, 1.11], [1.4, 0.99], [1.9, 1.79], [2.5, 2.37], [3.4, 1.63]], "other_bands'_tops_eV": ["3.41 (to no well)", "2.85 (unfinished)", "2.89 (unfinished)", "3.66 (unfinished)", "3.61 (unfinished)"], "moved_with_spin": false, "rise_in_the_cell's_pressure_from_start_to_top_GPa": 2.46}}, {"cell": 3, "solution_energy_eV": {"r²SCAN": 0.09, "PBEsol": -0.35, "RPBE": 0.06}, "barrier_eV": {"r²SCAN": 1.96, "PBEsol": 2.21, "RPBE": 1.84}, "top_over_the_element_eV": {"r²SCAN": 2.05, "PBEsol": 1.85, "RPBE": 1.9}, "end_over_start_eV": {"r²SCAN": 1.9, "PBEsol": 2.2, "RPBE": 1.9}, "log10_of_the_hop's_rate_per_s": {"100 °C": {"r²SCAN": -13.6, "PBEsol": -16.9, "RPBE": -12.0, "spread": 4.9}, "400 °C": {"r²SCAN": -1.5, "PBEsol": -3.4, "RPBE": -0.7, "spread": 2.7}}, "in_r²SCAN": {"start's_distance_from_the_void_Å": 0.3, "at_the_start": {"neighbours": {"C": {"count": 2, "shortest_Å": 1.94, "mean_Å": 2.05}, "W": {"count": 7, "shortest_Å": 2.47, "mean_Å": 2.63}}, "charge_e": 0.64, "volume_Å³": 10.5, "moment_μB": 0.0}, "host_atoms_displaced_over_1_Å_at_the_start": {}, "rise_in_the_cell's_pressure_on_insertion_GPa": 1.78, "estimated_change_at_a_relaxed_volume_eV": {"solution_energy": -0.04, "barrier": -0.17}, "at_the_top": {"neighbours": {"C": {"count": 1, "shortest_Å": 1.9, "mean_Å": 1.9}, "W": {"count": 8, "shortest_Å": 2.34, "mean_Å": 2.71}}, "charge_e": 0.52, "volume_Å³": 11.5, "moment_μB": 0.0, "atoms_near": "C 0.18 -1.67 -0.89; W -0.16 -1.95 1.28; W 0.22 1.80 -1.56; W -0.48 1.47 1.92; W 1.98 -0.71 -1.44; W -2.29 0.28 -1.22; C -2.36 1.19 0.86; W -2.53 -0.74 1.50; C 2.36 1.36 -1.35; W 1.65 -0.25 2.66; W -0.40 -0.75 -3.05; C -0.15 3.08 0.71; W -1.67 -2.70 -1.12; C -1.91 2.17 -1.96; C 2.64 1.59 1.82"}, "moving_most_across_the_top": "the guest", "at_the_end": {"neighbours": {"C": {"count": 1, "shortest_Å": 1.87, "mean_Å": 1.87}, "W": {"count": 8, "shortest_Å": 2.31, "mean_Å": 2.62}}, "charge_e": 0.61, "volume_Å³": 10.5, "moment_μB": 0.0}, "jump_Å": 2.2, "neighbours_left_behind": 5, "other_atoms_that_moved_over_1_Å": [], "band": [[0.0, 0.0], [0.1, 0.19], [0.4, 0.73], [0.7, 1.03], [1.0, 1.2], [1.4, 1.63], [1.8, 1.81], [2.1, 1.75], [2.2, 1.68]], "other_bands'_tops_eV": ["1.82", "2.39 (unfinished)", "2.52 (unfinished)", "2.61 (unfinished)", "2.68 (unfinished)"], "moved_with_spin": false, "rise_in_the_cell's_pressure_from_start_to_top_GPa": 2.13}}, {"cell": 3, "solution_energy_eV": {"r²SCAN": 0.65, "PBEsol": 0.2, "RPBE": 0.62}, "barrier_eV": {"r²SCAN": 1.97, "PBEsol": 2.35, "RPBE": 1.92}, "top_over_the_element_eV": {"r²SCAN": 2.62, "PBEsol": 2.55, "RPBE": 2.54}, "end_over_start_eV": {"r²SCAN": 1.46, "PBEsol": 1.7, "RPBE": 1.39}, "log10_of_the_hop's_rate_per_s": {"100 °C": {"r²SCAN": -13.7, "PBEsol": -18.8, "RPBE": -13.0, "spread": 5.8}, "400 °C": {"r²SCAN": -1.6, "PBEsol": -4.4, "RPBE": -1.2, "spread": 3.2}}, "in_r²SCAN": {"start's_distance_from_the_void_Å": 0.1, "at_the_start": {"neighbours": {"W": {"count": 8, "shortest_Å": 2.37, "mean_Å": 2.53}}, "charge_e": -0.09, "volume_Å³": 11.4, "moment_μB": 0.0, "atoms_near": "W 2.27 -0.64 0.25; W -2.01 -0.88 -0.93; C -0.40 1.35 2.00; W 1.26 1.98 0.91; C -2.31 -0.13 0.98; W 0.49 -0.70 2.37; W 0.46 -0.80 -2.38; W -1.77 1.85 0.37; W -0.21 1.89 -1.77; W 0.09 -2.67 -0.13; C -1.51 0.23 -2.61; C 2.51 -0.74 -1.83; W -1.98 -2.14 1.80; C 0.01 -2.74 2.08; C -2.12 -2.84 -0.17; W 2.53 1.29 -2.16"}, "host_atoms_displaced_over_1_Å_at_the_start": {}, "rise_in_the_cell's_pressure_on_insertion_GPa": 1.53, "estimated_change_at_a_relaxed_volume_eV": {"solution_energy": -0.03, "barrier": -0.15}, "at_the_top": {"neighbours": {"C": {"count": 1, "shortest_Å": 1.97, "mean_Å": 1.97}, "W": {"count": 7, "shortest_Å": 2.34, "mean_Å": 2.62}}, "charge_e": 0.38, "volume_Å³": 11.9, "moment_μB": 0.0, "atoms_near": "C 1.94 0.16 -0.29; W -0.60 0.48 -2.20; W 1.54 0.37 1.79; W -0.66 -1.89 1.38; W -2.49 0.17 0.32; W 2.04 -1.87 -0.05; W 1.65 2.17 -0.73; W -0.98 2.84 -0.58; C -2.35 1.32 -1.45; W 0.17 -1.88 -2.67; W 2.20 0.09 -2.42; C -2.75 -1.78 1.19; W 0.45 2.81 2.11; W -2.40 -2.46 -0.90"}, "moving_most_across_the_top": "the guest", "at_the_end": {"neighbours": {"C": {"count": 1, "shortest_Å": 2.3, "mean_Å": 2.3}, "W": {"count": 7, "shortest_Å": 2.31, "mean_Å": 2.48}}, "charge_e": -0.08, "volume_Å³": 11.9, "moment_μB": 0.0}, "jump_Å": 2.81, "neighbours_left_behind": 4, "other_atoms_that_moved_over_1_Å": ["W 1.1"], "band": [[0.0, 0.0], [0.1, 0.29], [0.6, 0.7], [1.8, 2.05], [2.6, 1.99], [2.7, 1.94], [2.8, 1.63]], "other_bands'_tops_eV": ["2.26", "1.82 (to no well)", "2.03 (to no well)", "2.39 (unfinished)", "3.59 (unfinished)"], "proposed_paths_that_gave_no_band": 1, "moved_with_spin": false, "rise_in_the_cell's_pressure_from_start_to_top_GPa": 2.14}}], "run_times": ["a search for paths on the learned potential PET-MAD-S 1.6 (109 atoms): 3,796 s on 16 vCPUs (AMD EPYC).", "r²SCAN relaxations and elastic bands in our DFT code, for a guest in a void, 6 runs (109 atoms): 723 to 5,153 s each on 16 vCPUs (AMD EPYC, AMD EPYC 9755, Intel Xeon, Intel Xeon 6975P-C).", "searches for saddles and their ends with a learned potential, and not DFT, 6 runs (109 atoms): 44 to 255 s each on one shared H100.", "r²SCAN relaxations and elastic bands in our DFT code, for a guest in a void, 7 runs (109 atoms): 27 to 114 s each on one H100.", "searches for lower electronic states, and single points in r²SCAN, PBEsol and RPBE, in our DFT code, 5 runs (108 to 109 atoms): 40 to 89 s each on one H100.", "a search for paths on the learned potential PET-MAD-S 1.6 (109 atoms): 1,973 s on 4 vCPUs (AMD EPYC).", "searches for lower electronic states, and single points in r²SCAN, PBEsol and RPBE, in our DFT code, 2 runs (109 atoms): 2,208 to 3,787 s each on 16 vCPUs (AMD EPYC 9755, Intel Xeon).", "r²SCAN relaxation of an element's crystal in our DFT code (2 atoms): 6 s on 8 vCPUs (AMD EPYC).", "PBEsol relaxation of an element's crystal in our DFT code (2 atoms): 5 s on 8 vCPUs (AMD EPYC).", "RPBE relaxation of an element's crystal in our DFT code (2 atoms): 6 s on 8 vCPUs (AMD EPYC).", "searches for lower electronic states, and single points in r²SCAN, PBEsol and RPBE, in our DFT code, 3 runs (108 atoms): 27 to 38 s each on one H200."]}